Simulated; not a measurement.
{"formula": "Al2Se3", "space_group": "Cc", "property": "point defect", "of": {"defect": "As on Se's site", "site": ["Se", "4a", 0.1586, 0.0792, 0.3837]}, "method": {"name": "HSE06 supercell at one k-point, with the atoms held where r²SCAN+rVV10 left them after a search in PBEsol, and corrected for its size", "program": "VASP 6.6.1, with our DFT code for the band gap and the permittivities, and pydefect 0.10.1 for the correction"}, "notes": ["Only the nearest neighbours are listed, so longer bonds may be left out.", "The remaining notes are on the crystal's structure and ground state.", "A crystal with this formula and space group has been made, but this one began from another, predicted structure, and needn't have the same arrangement of atoms.", "The gap in r²SCAN+rVV10 is typically 20 to 30% too narrow, by our tests."], "caution": "Some of these results are doubtful; see the notes after them.", "values": {"host_band_gap_eV": 2.97, "stable_charges": [1, 0, -1], "transition_levels": [{"charges": "+1/0", "above_valence_band_eV": 0.77, "below_conduction_band_eV": 2.19}, {"charges": "0/-1", "above_valence_band_eV": 0.93, "below_conduction_band_eV": 2.03}]}, "structure": {"cell": {"a": 6.68, "b": 11.725, "c": 6.656, "beta": 108.64}, "sites": [["Al", "4a", 0, 0.0847, 0], ["Al", "4a", 0.0314, 0.2525, 0.5026], ["Se", "4a", 0.1352, 0.4152, 0.3644], ["Se", "4a", 0.1457, 0.2542, 0.8877], ["Se", "4a", 0.1586, 0.0792, 0.3837]], "relaxed_in": "r²SCAN+rVV10", "starting_structure": "a calculated one from the Alexandria database"}, "ground_state": {"method": "r²SCAN+rVV10", "program": "our DFT code", "energy_above_hull_meV_per_atom": 5, "magnetic_order": "none"}, "notes_on_the_results": {"notes": ["Charges from +1 to −1 were calculated, in a supercell of 50 atoms whose images lie 10.8 Å apart. There, at one mean-value k-point, away from Γ, VASP relaxed twelve defect structures with PBEsol, and then, with r²SCAN+rVV10, the best at each charge that the defect held. A relaxation stops, often at its first step in the second functional, once it is predicted to gain under 4 meV more in the first or 8 meV in the second, and that gain is counted. One that runs out of steps may have up to 50 meV left. The size correction (after Kumagai and Oba) uses a static permittivity of 7.6 to 8.9 by axis. Of three sites it is on the one that is lowest at a charge of −1, by 0.02 and 0.80 eV in PBEsol. Its other charges were started only there, and on another site its levels may differ.", "VASP then ran HSE06 on three of the defect's structures and on the perfect cell, with the atoms held. Those are the states that were stable in r²SCAN or might become so, and the hybrid hasn't tested any other charge. The valence-band top is the perfect cell's highest level, moved by r²SCAN's step from its k-point to the true top, and the gap of 3.0 eV is HSE06's by our DFT code.", "As the Fermi level rises through the gap, the defect's charge goes from +1 to 0, then −1. (+1/0) lies 0.77 eV above the valence-band top and 2.19 eV below the conduction-band bottom. (0/−1) lies 0.93 eV above the valence-band top and 2.03 eV below the conduction-band bottom.", "Counting from the valence-band top, the study from r²SCAN+rVV10's energies, in the same gap, has (+1/0) at 0.58 eV; (0/−1) at 0.97 eV.", "At a charge of −1, it has 3 Al at 2.39 Å, where Se had 3 Al at 2.43 Å. At a charge of 0, with one unpaired electron and 66% of the atoms' spin on one As, it has 3 Al at 2.43 Å, where Se had 3 Al at 2.43 Å. At a charge of +1, it has 3 Al at 2.40 to 2.49 Å and 1 Se at 2.54 Å, where Se had 3 Al at 2.43 Å, and lies 0.7 Å off the site, and one Se atom has moved 1.0 Å towards the defect's site.", "The charge 0 is stable by only 0.08 eV, which is within this method's error, so it may not be stable at all. HSE06 often makes so wide a gap too narrow, by a few tenths of an eV or, in the widest, by over 2 eV, so levels may lie further from one edge or both than is given, and one just inside the true gap may be missed.", "The remaining notes are on the crystal's structure and ground state.", "The crystal lies 5 meV per atom above another structure of this formula, one built by analogy with a form of GaCrSe₃, in space group Pnma."], "on_the_method": {"known_error": "Only two deep acceptors' levels were checked, which were 0.06 and 0.13 eV deeper than measured."}}, "run_times": {"this_property": ["Our DFT code, r²SCAN single point, 2 runs (10 atoms): 12 s (36 k-points) and 28 s (180 k-points) on 4 vCPUs (AMD EPYC).", "Our DFT code, r²SCAN single point with band energies (10 atoms, 36 k-points, bands at 97 k-points): 10 s on 16 vCPUs (AMD EPYC).", "Our DFT code, r²SCAN single point with band energies, 2 runs (10 atoms): 12 s (36 k-points, bands at 11 k-points) and 21 s (80 k-points, bands at 4 k-points) on 4 vCPUs.", "Our DFT code, HSE06 single point (10 atoms, 36 k-points): 47 s on 16 vCPUs (Intel Xeon).", "Our DFT code, r²SCAN DFPT Γ-point phonons, permittivity and Born charges with their ground state (10 atoms, 4×4×4 k-mesh, further k-points of its own for the field's response): 72 s on 16 vCPUs (Intel Xeon).", "pydefect, finite-size charge corrections, 13 runs: 2 to 3 s each on 4 vCPUs (AMD EPYC), summing to 29 s.", "Its runs, timed or not, include those on the perfect crystal, and the semilocal search for the defect's structures."]}}